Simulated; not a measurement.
{"formula": "PtIn3Ga3Ge2", "space_group": "P-62m", "property": "Bader charges", "method": {"name": "r²SCAN, with Bader's analysis of the density", "program": "our DFT code", "known_error": "In our tests on over 100 crystals, our DFT code's and VASP's mean charges of an element differed by 0.01 e in the median, and by about 0.3 e at most, in perchlorates, where our DFT code's match a calculation with all the electrons."}, "notes": ["A Bader charge is not an oxidation state: in a salt it's usually smaller, and in an alloy it also counts how the atoms share the space.", "Our own script averages the atoms' charges, and gives any maximum of the density on a bond between two like atoms of a non-metal or metalloid to those atoms.", "Electrons between the atoms, as in an electride, count as an atom's unless the density has a maximum there.", "The values leave out spin–orbit coupling."], "structure": {"cell": {"a": 7.117, "c": 4.09}, "sites": [["Pt", "1a", 0, 0, 0], ["In", "3f", 0.3917, 0, 0], ["Ga", "3g", 0.7562, 0, 0.5], ["Ge", "2d", "1/3", "2/3", 0.5]], "relaxed_in": "r²SCAN", "starting_structure": "a calculated one from the Alexandria database"}, "values": {"mean_charges_e": {"Pt": -1.33, "In": 0.5, "Ga": 0.34, "Ge": -0.59}, "mean_basin_volumes_Å3": {"Pt": 23.3, "In": 20.8, "Ga": 16.4, "Ge": 22.4}}, "ground_state": {"method": "r²SCAN", "program": "our DFT code", "energy_above_hull_meV_per_atom": 123, "magnetic_order": "none"}, "run_times": {"this_property": ["Our DFT code, r²SCAN single point with Bader charges (9 atoms, 588 k-points): 20 s on 4 vCPUs (AMD EPYC)."]}}